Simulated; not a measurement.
{"series": "Guests in place of Al at the Σ5 (210)[001] symmetric tilt boundary of NiAl (CsCl type)", "what_changes": "the guest", "about": "These values are gathered from the members' own records, and the series may have further members that aren't given here. A pair of members is compared in the methods that have both. The methods disagree on it if two put it in opposite orders, each by more than any stated margin, and it's otherwise too close to tell if one is within that margin. Signs are counted likewise. A percentage is null where the mean size is within the margin. Agreement between methods doesn't show that they're right.", "quantities": [{"quantity": "segregation energy, in eV: the guest's lowest form at the boundary less its lowest in the bulk, so negative where it's bound", "methods_and_checks": [{"for": ["Si in place of Al", "P in place of Al", "S in place of Al", "Cl in place of Al", "Ti in place of Al", "Ni in place of Al", "Cu in place of Al", "Zr in place of Al", "Ru in place of Al", "W in place of Al"], "about": "r²SCAN relaxations, from a learned potential's search, with the other methods as single points on those structures, scaled to their own lattices. They're at 0 K, with one guest in a small periodic cell. A guest is kept to its named sort of site, in the bulk too, though it may prefer another. In our tests on 6 cases in conducting compounds, twice the area moved the lowest segregation energy by 0.03 eV on average (3% of the mean size, and at most 0.05 eV), and the change in the work of separation by 0.02 eV on average (2% of the mean size, and at most 0.03 eV). Harder searches on other potentials found a form over 0.05 eV lower, in the bulk or at the boundary, in 1 of 20 random cases, and on the faces in 1 of 20. The wider cells were of NiAl, RuAl and TiN, the searches were in those, ZrN and TaN, and neither had a silicide or an antisite. Too few measurements could be compared to pass or fail our segregation energies in conducting compounds. Against the only one, a loosely measured free energy in NiAl, r²SCAN bound the guest too strongly, by 438% of the measured size."}, {"for": ["Mn in place of Al", "Co in place of Al"], "about": "r²SCAN relaxations, from a learned potential's search, with the other methods as single points on those structures, scaled to their own lattices. They're at 0 K, with one guest in a small periodic cell. A guest is kept to its named sort of site, in the bulk too, though it may prefer another. In our tests on 6 cases in conducting compounds, twice the area moved the lowest segregation energy by 0.03 eV on average (3% of the mean size, and at most 0.05 eV), and the change in the work of separation by 0.02 eV on average (2% of the mean size, and at most 0.03 eV). Harder searches on other potentials found a form over 0.05 eV lower, in the bulk or at the boundary, in 1 of 20 random cases, and on the faces in 1 of 20. The wider cells were of NiAl, RuAl and TiN, the searches were in those, ZrN and TaN, and neither had a silicide or an antisite. Too few measurements could be compared to pass or fail our segregation energies in conducting compounds. Against the only one, a loosely measured free energy in NiAl, r²SCAN bound the guest too strongly, by 438% of the measured size."}], "members": [{"member": "Si in place of Al", "r²SCAN": -0.28, "PBEsol": -0.24, "RPBE": -0.24}, {"member": "P in place of Al", "r²SCAN": -1.06, "PBEsol": -0.91, "RPBE": -0.95}, {"member": "S in place of Al", "r²SCAN": -1.9, "PBEsol": -1.64, "RPBE": -1.56}, {"member": "Cl in place of Al", "r²SCAN": -2.09, "PBEsol": -1.83, "RPBE": -1.75}, {"member": "Ti in place of Al", "r²SCAN": -0.67, "PBEsol": -0.56, "RPBE": -0.56}, {"member": "Mn in place of Al", "r²SCAN": -0.38, "PBEsol": -0.26, "RPBE": -0.3}, {"member": "Co in place of Al", "r²SCAN": -0.3, "PBEsol": -0.35, "RPBE": -0.39}, {"member": "Ni in place of Al", "r²SCAN": -0.33, "RPBE": -0.31}, {"member": "Cu in place of Al", "r²SCAN": -0.13, "PBEsol": -0.08, "RPBE": -0.13}, {"member": "Zr in place of Al", "r²SCAN": -1.47, "PBEsol": -1.29, "RPBE": -1.25}, {"member": "Ru in place of Al", "r²SCAN": -1.26, "PBEsol": -1.08, "RPBE": -1.06}, {"member": "W in place of Al", "r²SCAN": -0.93, "PBEsol": -0.82, "RPBE": -0.75}]}, {"quantity": "change in the ideal work of separation, in eV for each guest, when the boundary is parted into two free faces, with the guest in its lowest form on or just under either face", "methods_and_checks": [{"for": ["Si in place of Al", "P in place of Al", "S in place of Al", "Cl in place of Al", "Ti in place of Al", "Ni in place of Al", "Cu in place of Al", "Zr in place of Al", "Ru in place of Al", "W in place of Al"], "about": "r²SCAN relaxations, from a learned potential's search, with the other methods as single points on those structures, scaled to their own lattices. They're at 0 K, with one guest in a small periodic cell. A guest is kept to its named sort of site, in the bulk too, though it may prefer another. In our tests on 6 cases in conducting compounds, twice the area moved the lowest segregation energy by 0.03 eV on average (3% of the mean size, and at most 0.05 eV), and the change in the work of separation by 0.02 eV on average (2% of the mean size, and at most 0.03 eV). Harder searches on other potentials found a form over 0.05 eV lower, in the bulk or at the boundary, in 1 of 20 random cases, and on the faces in 1 of 20. The wider cells were of NiAl, RuAl and TiN, the searches were in those, ZrN and TaN, and neither had a silicide or an antisite. Too few measurements could be compared to pass or fail our changes to cohesion in conducting compounds. r²SCAN had the right sign for 0 of 2 guests that mechanical tests find to strengthen NiAl's boundaries, or for 2 of 2 with the guest left where the cut finds it. No other compound was checked."}, {"for": ["Mn in place of Al", "Co in place of Al"], "about": "r²SCAN relaxations, from a learned potential's search, with the other methods as single points on those structures, scaled to their own lattices. They're at 0 K, with one guest in a small periodic cell. A guest is kept to its named sort of site, in the bulk too, though it may prefer another. In our tests on 6 cases in conducting compounds, twice the area moved the lowest segregation energy by 0.03 eV on average (3% of the mean size, and at most 0.05 eV), and the change in the work of separation by 0.02 eV on average (2% of the mean size, and at most 0.03 eV). Harder searches on other potentials found a form over 0.05 eV lower, in the bulk or at the boundary, in 1 of 20 random cases, and on the faces in 1 of 20. The wider cells were of NiAl, RuAl and TiN, the searches were in those, ZrN and TaN, and neither had a silicide or an antisite. Too few measurements could be compared to pass or fail our changes to cohesion in conducting compounds. r²SCAN had the right sign for 0 of 2 guests that mechanical tests find to strengthen NiAl's boundaries, or for 2 of 2 with the guest left where the cut finds it. No other compound was checked."}], "members": [{"member": "Si in place of Al", "note": "In r²SCAN, on the faces, the cell without the guest is magnetic, which may be an artefact.", "r²SCAN": -0.13, "PBEsol": -0.15, "RPBE": -0.12}, {"member": "P in place of Al", "note": "In r²SCAN, on the faces, the cell without the guest is magnetic, which may be an artefact.", "r²SCAN": -1.01, "PBEsol": -0.85, "RPBE": -1.01}, {"member": "S in place of Al", "note": "In r²SCAN, on the faces, the cell without the guest is magnetic, which may be an artefact.", "r²SCAN": -2.05, "PBEsol": -1.85, "RPBE": -1.97}, {"member": "Cl in place of Al", "note": "A form on the faces that relaxed about 0.2 eV lower isn't counted, since in it the guest and another defect lie apart. In r²SCAN, on the faces, the cell without the guest is magnetic, which may be an artefact.", "r²SCAN": -3.26, "PBEsol": -2.84, "RPBE": -3.29}, {"member": "Ti in place of Al", "note": "In r²SCAN, on the faces, the cell without the guest is magnetic, which may be an artefact.", "r²SCAN": 0.55, "PBEsol": 0.43, "RPBE": 0.44}, {"member": "Mn in place of Al", "note": "In r²SCAN, on the faces, the cell without the guest is magnetic, which may be an artefact.", "r²SCAN": 0.09, "PBEsol": 0.29, "RPBE": 0.12}, {"member": "Co in place of Al", "note": "In r²SCAN, on the faces, the cell without the guest is magnetic, which may be an artefact.", "r²SCAN": 0.23}, {"member": "Ni in place of Al", "note": "In r²SCAN, on the faces, the cell without the guest is magnetic, which may be an artefact.", "r²SCAN": 0.17, "PBEsol": 0.11, "RPBE": 0.17}, {"member": "Cu in place of Al", "note": "In r²SCAN, on the faces, the cell without the guest is magnetic, which may be an artefact.", "r²SCAN": -0.19, "PBEsol": -0.19, "RPBE": -0.29}, {"member": "Zr in place of Al", "note": "In r²SCAN, on the faces, the cell without the guest is magnetic, which may be an artefact.", "r²SCAN": 0.39, "PBEsol": 0.38, "RPBE": 0.45}, {"member": "Ru in place of Al", "note": "In r²SCAN, on the faces, the cell without the guest is magnetic, which may be an artefact.", "r²SCAN": 0.93, "PBEsol": 0.77, "RPBE": 0.76}, {"member": "W in place of Al", "note": "In r²SCAN, on the faces, the cell without the guest is magnetic, which may be an artefact.", "r²SCAN": 0.51, "PBEsol": 0.44, "RPBE": 0.42}]}]}